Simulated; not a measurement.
{"formula": "Ni3OF5", "space_group": "P2/m", "property": "refractive index and optical absorption", "method": {"name": "r²SCAN+U by independent particles, moved to HSE06's gap, without excitons, local fields, phonons or spin–orbit coupling", "program": "dft", "known_error": "We have no test on magnets, and in our tests on 54 other crystals with direct gaps over 1.2 eV, it missed the refractive index measured below the gap by 3% on average."}, "notes": ["In a magnet one shift for all transitions is crude, and those within an ion's own shell, which colour many such crystals, are missing.", "The onsets share the error of HSE06's gap. In our tests on 44 magnetic insulators of 3d metals, HSE06 missed the measured gap, mostly an edge of absorption, by 0.7 eV on average, and was usually too wide.", "Coordinates of k are in the reciprocal axes of the conventional cell.", "The remaining notes are on the crystal's structure and ground state.", "In our tests on five chlorides and bromides, the gap in r²SCAN with a U was up to 1.5 eV too narrow. We have tested no fluoride, whose gap may be several eV too narrow.", "r²SCAN+U can choose the wrong magnetic order, or give one to a crystal that really has none."], "values": {"refractive_index_at_long_wavelengths": 1.69, "electronic_permittivity": 2.87, "refractive_index_at_589_nm": 1.76, "refractive_index_at_589_nm_by_polarisation": {"at 44° from a": 1.61, "along b": 1.78, "at 45° from c": 1.88}, "birefringence_at_long_wavelengths": 0.187, "birefringence_at_589_nm": 0.269, "abbe_number": null, "onset_of_direct_absorption_at_1_per_μm_eV": 2.93, "onset_above_band_gap_eV": 0.52, "onset_of_direct_absorption_at_10_per_μm_eV": 3.37, "direct_absorption_at_589_nm_per_μm": 0, "efficiency_of_an_ideal_solar_cell_0.5_μm_thick_by_direct_absorption_percent": 4.5}, "structure": {"cell": {"a": 4.651, "b": 3.053, "c": 13.975, "beta": 91.11}, "sites": [["Ni", "1a", 0, 0, 0], ["Ni", "1h", 0.5, 0.5, 0.5], ["Ni", "2m", 0.0089, 0, 0.6692], ["Ni", "2n", 0.4853, 0.5, 0.8287], ["O", "2m", 0.2993, 0, 0.7671], ["F", "2m", 0.3005, 0, 0.1036], ["F", "2m", 0.3031, 0, 0.4321], ["F", "2n", 0.1941, 0.5, 0.5987], ["F", "2n", 0.2003, 0.5, 0.9353], ["F", "2n", 0.2013, 0.5, 0.2694]], "relaxed_in": "r²SCAN+U (U = 2.4 eV on Ni)", "starting_structure": "a calculated one from the Alexandria database"}, "ground_state": {"method": "r²SCAN+U", "program": "dft", "energy_above_hull_meV_per_atom": 69, "magnetic_order": "ferrimagnetic"}, "notes_on_the_results": {"notes": ["Every transition is moved up by 1.18 eV, which makes the least direct gap 2.82 eV, as in HSE06. The band gap in HSE06 is 2.40 eV, and without a phonon or the flip of a spin nothing is absorbed between the two.", "The transition across r²SCAN+U's least direct gap, at the zone-boundary point k = (0.5, 0, −0.5), is forbidden or nearly so: its Kane energy 2|p|²/m is under 0.01 eV. No transition at that point up to 3.0 eV higher has a mean Kane energy of 1 eV.", "Some polarisation reaches 1 per μm at 2.91 eV, and at 3.17 eV all of them do, a spread of 0.26 eV. The first polarisation lies at 43° from c and the last at 37° from a, 84° apart.", "Up to 10 eV, the mean ε₂, smoothed by 0.1 eV, has peaks of 1.8 at 3.7 eV, 1.4 at 6.9 eV and 1.8 at 9.4 eV.", "The mean index rises by 0.0757 from 656 to 486 nm, for an Abbe number of 10.0, which doesn't count, since with the flip of a spin the crystal could absorb some of that light across its band gap.", "Sunlight (AM1.5G) offers 7.4 mA/cm² above the band gap of 2.40 eV, of which a film 500 nm thick on a mirror, with no reflection at its front, absorbs 2.4 by direct transitions. With only the radiative loss of a perfect absorber with that gap, a film's efficiency would be 4.5%."]}, "run_times": {"this_property": ["HSE06 single point with band energies (18 atoms, 50 k-points, bands at 6 k-points, spin-polarised): 60 s on 16 vCPUs (Intel Xeon).", "r²SCAN+U single point with independent-particle optics (18 atoms, 192 k-points, 96-point k-mesh for the optics, 175 bands, k·p interpolation between the k-points, spin-polarised): 58 s on 16 vCPUs (Intel Xeon).", "r²SCAN+U single point with independent-particle optics (18 atoms, 192 k-points, 1 k-point for the optics, 55 empty bands, spin-polarised): 71 s on 16 vCPUs (Intel Xeon).", "Together these used 50 vCPU-minutes."]}}